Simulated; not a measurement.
{"series": "Rh(CH2CHCH2)3* + H* → Rh(CH2CHCH2)2* + CH3CHCH2* on Rh(211)", "what_changes": "the layer that covers the face", "about": "These values are gathered from the members' own records, and the series may have further members that aren't given here. A pair of members is compared in the methods that have both. The methods disagree on it if two put it in opposite orders, each by more than any stated margin, and it's otherwise too close to tell if one is within that margin. Signs are counted likewise. A percentage is null where the mean size is within the margin. Agreement between methods doesn't show that they're right.", "quantities": [{"quantity": "the top above the reactants, in eV", "methods_and_checks": ["Plane-wave PAW DFT. rev-vdW-DF2 made the structures and vibrations, from starts that learned potentials proposed, and r²SCAN+rVV10, optB88-vdW and RPBE are single points on those structures. optB88-vdW is close kin to rev-vdW-DF2, so their agreement shows little. RPBE has no dispersion, so it binds large fragments too weakly, to the slab and to each other. A star marks what is adsorbed. Energies are electronic, with no zero-point energy unless they say so. PET-MAD ran with D3 dispersion. A covered cell keeps its whole layer, and no barrier to getting through that is counted. Against 15 barriers of small molecules on Ru, Rh, Ir and NiAl, derived from measurements (three are those of functionals that match molecular beams, one of them RPBE), the mean absolute error was 0.41 eV (46% of the mean size) in rev-vdW-DF2, 0.50 (55%) in r²SCAN+rVV10, 0.35 (39%) in optB88-vdW and 0.16 (18%) in RPBE. On average rev-vdW-DF2 put the 7 from the gas 0.56 eV (77%) too low, the 5 splittings on the surface 0.29 eV (31%) too low and the 3 recombinations 0.28 eV (22%) too high. In rev-vdW-DF2, 29 differences between them of over 0.2 eV (0.87 on average) were 58% off, and 86% had the right sign. So rev-vdW-DF2 missed our pass mark (0.2 eV and 25%, with differences under 50% off and 85% right in sign). RPBE met it. Trends between faces are barely tested. No measured case had a halogen, a precursor or a large ligand, or was on Mo or a silicide. That check is of clean faces. Among spectators only two values were checked, water's binding among O on Ru and CO's barrier to burning among O on Rh (with 0.44 of a layer, against the measured 0.5), and the mean absolute error was 0.18 eV (20% of the mean size) in rev-vdW-DF2, 0.33 (37%) in r²SCAN+rVV10, 0.18 (21%) in optB88-vdW and 0.27 (30%) in RPBE. These are too few for a pass."], "members": [{"member": "none", "rev-vdW-DF2": 1.07, "r²SCAN+rVV10": 1.14, "optB88-vdW": 1.13, "RPBE": 1.27}, {"member": "H*, 20 in the cell, or 11.2 a nm²", "note": "Its own record lists doubts.", "rev-vdW-DF2": 0.58, "r²SCAN+rVV10": 0.64, "optB88-vdW": 0.44, "RPBE": 0.71}], "agreement": {"margin": 0.05, "all methods but RPBE": {"on_each_member's_sign": {"agree": 2, "disagree": 0}, "on_each_pair's_order": {"agree": 1, "disagree": 0}}, "all methods": {"on_each_member's_sign": {"agree": 2, "disagree": 0}, "on_each_pair's_order": {"agree": 1, "disagree": 0}}, "r²SCAN+rVV10 against rev-vdW-DF2": {"on_each_member's_sign": {"agree": 2, "disagree": 0}, "on_each_pair's_order": {"agree": 1, "disagree": 0}, "mean_difference": 0.065, "mean_absolute_difference_as_percent_of_the_mean_size": 7.9, "mean_absolute_difference_in_changes_between_members_as_percent_of_their_mean_size": 2.0}, "optB88-vdW against rev-vdW-DF2": {"on_each_member's_sign": {"agree": 2, "disagree": 0}, "on_each_pair's_order": {"agree": 1, "disagree": 0}, "mean_difference": -0.04, "mean_absolute_difference_as_percent_of_the_mean_size": 12.1, "mean_absolute_difference_in_changes_between_members_as_percent_of_their_mean_size": 40.8}, "RPBE against rev-vdW-DF2": {"on_each_member's_sign": {"agree": 2, "disagree": 0}, "on_each_pair's_order": {"agree": 1, "disagree": 0}, "mean_difference": 0.165, "mean_absolute_difference_as_percent_of_the_mean_size": 20.0, "mean_absolute_difference_in_changes_between_members_as_percent_of_their_mean_size": 14.3}}}]}